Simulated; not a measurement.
{"formula": "H2O", "space_group": "C222_1", "property": "band gap", "method": {"name": "HSE06, without phonons or spin–orbit coupling, but for the values that name the coupling", "program": "dft"}, "notes": ["Coordinates of k are in the reciprocal axes of the conventional cell."], "caution": "The crystal's structure or ground state is in some doubt; see the notes after the results.", "values": {"band_gap_eV": 6.89, "gap_type": "indirect", "valence_top_at": "zone-boundary point k = (0, 1, 0)", "conduction_bottom_at": "Γ", "least_direct_gap_eV": 7.31, "least_direct_gap_at": "Γ", "band_gap_with_spin_orbit_eV": 6.89}, "measured": ["Measured on H2O (ice, P63/mmc): optical gap 7.4 eV (ultraviolet absorption edge)."], "structure": {"cell": {"a": 4.397, "b": 7.119, "c": 6.541}, "sites": [["H", "4a", -0.0162, 0, 0], ["H", "4b", 0, 0.1587, 0.25], ["H", "8c", 0.1957, 0.2246, 0.4793], ["O", "8c", -0.0101, 0.1581, 0.0658]], "relaxed_in": "r²SCAN+rVV10", "starting_structure": "a calculated one from the Materials Project"}, "ground_state": {"method": "r²SCAN+rVV10", "program": "dft", "energy_above_hull_meV_per_atom": 57, "band_gap_eV": 5.55, "magnetic_order": "none"}, "notes_on_the_results": {"notes": ["Spin–orbit coupling doesn't change the gap in r²SCAN on this structure, and so is taken not to change HSE06's.", "The remaining notes are on the crystal's structure and ground state.", "The crystal's relaxation moved far from the starting structure.", "The crystal lies 57 meV per atom above another structure of this formula, one from the Materials Project in space group R-3, made of separate H₂O molecules."], "on_the_method": {"known_error": "In our tests on 19 crystals other than halides to which it gave over 6 eV, HSE06 missed the measured gap, mostly an edge of absorption, by 0.65 eV on average, and was usually too narrow."}}, "run_times": {"this_property": ["HSE06 single point with band energies (12 atoms, 63 k-points, bands at 4 k-points): 13 s on 16 vCPUs (AMD EPYC).", "r²SCAN single point, 2 runs (12 atoms): 8 s (96 k-points) and 8 s (360 k-points) on 4 vCPUs (Intel Xeon).", "r²SCAN single point with band energies, 2 runs (12 atoms, 96 k-points): 7 s (bands at 8 k-points) and 9 s (bands at 98 k-points) on 4 vCPUs (Intel Xeon).", "r²SCAN+SOC single point with band energies (12 atoms, 96 k-points, with a search for the band edges over many further k-points): 8 s on 16 vCPUs (AMD EPYC).", "Together these used 7.7 vCPU-minutes.", "Of these, the runs added for a study of the band edges with spin–orbit coupling (methods run: r²SCAN, r²SCAN+SOC) used 4.3 vCPU-minutes.", "A calculation may also rest on runs that weren't added for it."]}}